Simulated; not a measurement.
{"formula": "Fe6Zn2CN", "space_group": "C2/m", "property": "Bader charges", "method": {"name": "r²SCAN, with Bader's analysis of the density", "program": "our DFT code", "known_error": "In our tests on over 100 crystals, our DFT code's and VASP's mean charges of an element differed by 0.01 e in the median, and by about 0.3 e at most, in perchlorates, where our DFT code's match a calculation with all the electrons."}, "notes": ["A Bader charge is not an oxidation state: in a salt it's usually smaller, and in an alloy it also counts how the atoms share the space.", "Our own script averages the atoms' charges, and gives any maximum of the density on a bond between two like atoms of a non-metal or metalloid to those atoms.", "Electrons between the atoms, as in an electride, count as an atom's unless the density has a maximum there.", "The remaining notes are on the crystal's structure and ground state.", "r²SCAN can give a metal moments that are too large, or that the real one lacks, and can choose the wrong order."], "caution": "The crystal's structure or ground state is in some doubt; see the notes after the results.", "values": {"mean_charges_e": {"Fe": 0.53, "Zn": -0.08, "C": -1.49, "N": -1.53}, "mean_basin_volumes_Å3": {"Fe": 11.1, "Zn": 13.9, "C": 9.1, "N": 8.7}}, "structure": {"cell": {"a": 5.55, "b": 5.291, "c": 7.66, "beta": 93.73}, "sites": [["Fe", "4e", 0.25, 0.25, 0], ["Fe", "4f", 0.25, 0.25, 0.5], ["Fe", "4i", 0.0012, 0, 0.7496], ["Zn", "4i", 0.498, 0, 0.2474], ["C", "2a", 0, 0, 0], ["N", "2c", 0, 0, 0.5]], "relaxed_in": "r²SCAN", "starting_structure": "a calculated one, made by putting other elements into a structure from the Materials Project or the Crystallography Open Database and relaxing it with the learned potential PET-OMat"}, "ground_state": {"method": "r²SCAN", "program": "our DFT code", "energy_above_hull_meV_per_atom": 62, "magnetic_order": "antiferromagnetic"}, "notes_on_the_results": {"notes": ["The remaining notes are on the crystal's structure and ground state.", "The crystal's relaxation began in space group P4/mmm with 10 atoms in the primitive cell, and didn't keep that symmetry.", "Against the structure on which the magnetic orders were first compared, the lowest one's relaxation strains the crystal by up to 5.2%."]}, "run_times": {"this_property": ["Our DFT code, r²SCAN single point with Bader charges (20 atoms, 392 k-points, spin-polarised): 2.4 min on 16 vCPUs (AMD EPYC)."]}}